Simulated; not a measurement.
{"formula": "BaRu2In9", "space_group": "P6/mmm", "property": "relaxed structure and formation energy", "method": {"name": "r²SCAN", "program": "dft", "known_error": "On alloys and other crystals with few anions or none in our tests, it missed measured formation enthalpies by 0.05 eV per atom and volumes by 1.5% on average. Its competing phases and elements may have used any of our builds. Put on one zero, their energies agreed within 0.13 meV per atom in nine of ten, but about one magnetic run in fifty ended in another state."}, "notes": ["A learned potential took the relaxation's first steps, and DFT finished it. No distortion of lower symmetry was looked for, except any that an order of spins or orbitals brings, so the crystal may be unstable against one.", "The hull is built from a list of measured and predicted phases of these elements, in the same method. Most of those were relaxed by a learned potential and then loosely by DFT, which in a few left the potential's cell as it was.", "In our tests the cohesive energies of 22 transition metals missed by 0.4 eV per atom on average, and a compound carries its elements' errors in proportion.", "The states at the Fermi level are averaged over about 0.1 eV.", "A label such as In1 counts that element's sites, in the structure's order.", "The formation energy is relative to bcc Ba, hcp Ru and tetragonal In.", "Our list of phases has no other structure of this formula, so none was compared."], "structure": {"cell": {"a": 9.005, "c": 4.206}, "sites": [["Ba", "1a", 0, 0, 0], ["Ru", "2c", "1/3", "2/3", 0], ["In", "3f", 0.5, 0, 0], ["In", "6m", 0.2073, 0.4146, 0.5]], "relaxed_in": "r²SCAN", "before_relaxation": {"source": "a calculated one from the Alexandria database", "space_group": "P6/mmm", "cell": {"a": 9.102, "c": 4.217}, "sites": [["Ba", "1a", 0, 0, 0], ["Ru", "2c", "1/3", "2/3", 0], ["In", "3f", 0.5, 0, 0], ["In", "6m", 0.2071, 0.4142, 0.5]]}}, "values": {"formation_energy_eV_per_atom": -0.31, "energy_above_hull_meV_per_atom": 41, "cohesive_energy_eV_per_atom": 3.33, "band_gap_eV": 0.0, "states_at_fermi_level_per_eV_per_atom": 0.34, "unenhanced_sommerfeld_coefficient_mJ_per_K2_per_mol_of_atoms": 0.8, "density_g_per_cm3": 7.72, "volume_Å3_per_atom": 24.61, "magnetic_order": "none", "dimensions_of_bonding": 3, "is_polar": false, "nearest_neighbours_Å": {"Ru–In": 2.6, "Ba–In": 3.86}, "neighbours": {"Ba": "12 In at 3.86 Å and 2 Ba at 4.21 Å", "Ru": "9 In (3 at 2.60 and 6 at 2.88 Å) [tricapped trigonal prism]", "In1": "2 Ru at 2.60 Å (180° apart) and 8 In at 3.15 Å", "In2": "2 Ru at 2.88 Å, 8 In (4 at 3.15, 2 at 3.23 and 2 at 3.40 Å) and 2 Ba at 3.86 Å"}, "lowest_mixture_of_other_formulas": [{"formula": "RuIn3", "space_group": "P4_2/mnm", "share_of_atoms": 0.667, "formation_energy_eV_per_atom": -0.243, "structure_is_from": "the Materials Project"}, {"formula": "BaIn4", "space_group": "I4/mmm", "share_of_atoms": 0.208, "formation_energy_eV_per_atom": -0.513, "structure_is_from": "the Materials Project"}, {"formula": "BaIn2", "space_group": "Imma", "share_of_atoms": 0.125, "formation_energy_eV_per_atom": -0.655, "structure_is_from": "the Materials Project"}], "energy_above_that_mixture_meV_per_atom": 41}, "notes_on_the_results": {"notes": ["No lower state came from starting with parallel or opposed spins."]}, "run_times": {"relaxation_and_ground_state": ["The learned potential PET-MAD, first guess at the structure, which DFT may not use (12 atoms): 15 s on 4 vCPUs (AMD EPYC).", "r²SCAN single point, 7 runs (12 atoms): from 9 s (144 k-points, light settings) to 23 s (144 k-points, spin-polarised, light settings) on 4 vCPUs (AMD EPYC), summing to 1.8 min.", "r²SCAN single point, 3 runs (24 atoms, spin-polarised, light settings): from 10 s (80 k-points) to 18 s (72 k-points) on 16 vCPUs (AMD EPYC), summing to 42 s.", "r²SCAN relaxation, 2 runs (12 atoms, 4 steps): 11 s (432 k-points) and 12 s (225 k-points) on 16 vCPUs (AMD EPYC).", "r²SCAN single point with band energies (12 atoms, 250 k-points, bands at 98 k-points): 16 s on 16 vCPUs (AMD EPYC).", "Together these used 30 vCPU-minutes."]}}